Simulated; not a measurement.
{"formula": "HfCuGa", "space_group": "P6_3/mmc", "property": "electron–phonon coupling and superconductivity", "method": {"name": "An attempt at harmonic phonons and their coupling to the electrons by linear response in r²SCAN, without spin–orbit coupling", "program": "dft", "known_error": "In our tests, several metals that have been made had an imaginary phonon in PBEsol, and of the 48 that didn't, three had one in r²SCAN."}, "notes": ["The remaining notes are on the crystal's structure and ground state.", "A real form can lie above another if it is made at high pressure or temperature. DFT can also misrank two forms, as r²SCAN puts rutile above anatase, and hcp Co above bcc."], "caution": "The crystal's structure or ground state is in some doubt; see the notes after the results.", "values": {"electron_phonon_coupling_lambda": null, "superconducting_temperature_K": null}, "structure": {"cell": {"a": 4.194, "c": 6.29}, "sites": [["Hf", "2a", 0, 0, 0], ["Cu", "2c", "1/3", "2/3", 0.25], ["Ga", "2d", "1/3", "2/3", 0.75]], "relaxed_in": "r²SCAN", "starting_structure": "a calculated one from the Materials Project"}, "ground_state": {"method": "r²SCAN", "program": "dft", "energy_above_hull_meV_per_atom": 44, "magnetic_order": "none"}, "notes_on_the_results": {"notes": ["No value is given. In r²SCAN it has an imaginary harmonic phonon, of 14.7i meV at Γ. The crystal may distort, or be held by its atoms' own motion, or the functional may be wrong. In that phonon, Cu has 70% of the atoms' mean square displacement and Ga 30%. That displacement is 100% along c. Of the mean square motion between Cu and its nearest neighbours (Ga), nearly all is across the bonds.", "The remaining notes are on the crystal's structure and ground state.", "The crystal lies 44 meV per atom above another structure of this formula, one from Alexandria in space group P6_3mc."]}, "run_times": {"this_property": ["r²SCAN single point, 2 runs (6 atoms): 5 s (144 k-points) and 11 s (1,152 k-points) on 4 vCPUs (AMD EPYC).", "r²SCAN relaxation (6 atoms, 486 k-points, 4 steps): 11 s on 4 vCPUs (AMD EPYC).", "r²SCAN DFPT electron–phonon coupling with its ground state, Boltzmann resistivity and Eliashberg equations, stopped early after an imaginary phonon (6 atoms, 486 k-points, 18-point q-mesh): 85 s on 60 vCPUs (Intel Xeon).", "Together these used 87 vCPU-minutes."]}}